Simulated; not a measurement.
{"formula": "LiCaGaP2", "space_group": "C2/m", "property": "refractive index and optical absorption", "method": {"name": "r²SCAN by independent particles, moved to HSE06's gap, without excitons, local fields, phonons or spin–orbit coupling", "program": "dft", "known_error": "In our tests on 54 crystals with direct gaps over 1.2 eV, it missed the refractive index measured below the gap by 3% on average, while Abbe numbers were about a quarter too high, and absorption near the edge was often only half the measured."}, "notes": ["The onsets share the error of HSE06's gap. In our tests on 150 semiconductors to which it gave 1 to 4 eV, HSE06 missed the measured gap by 0.3 eV on average, and was up to about 1 eV too narrow in ionic ones.", "Coordinates of k are in the reciprocal axes of the conventional cell.", "The remaining notes are on the crystal's structure and ground state.", "The gap in r²SCAN is typically 20 to 30% too narrow, by our tests."], "caution": "Some of these results are doubtful; see the notes after them.", "structure": {"cell": {"a": 13.402, "b": 3.956, "c": 9.644, "beta": 127.67}, "sites": [["Li", "4i", 0.149, 0, 0.4209], ["Ca", "4i", 0.294, 0, 0.8598], ["Ga", "4i", 0.4602, 0, 0.313], ["P", "4i", 0.0722, 0, 0.8569], ["P", "4i", 0.3325, 0, 0.4104]], "relaxed_in": "r²SCAN", "starting_structure": "a calculated one from the Alexandria database"}, "values": {"refractive_index_at_long_wavelengths": 2.86, "electronic_permittivity": 8.19, "refractive_index_at_589_nm": 3.24, "refractive_index_at_589_nm_by_polarisation": {"at 17° from a": 3.18, "along b": 3.21, "at 21° from c": 3.34}, "birefringence_at_long_wavelengths": 0.143, "birefringence_at_589_nm": 0.161, "abbe_number": null, "onset_of_direct_absorption_at_1_per_μm_eV": 1.83, "onset_above_band_gap_eV": 0.22, "onset_of_direct_absorption_at_10_per_μm_eV": 2.93, "direct_absorption_at_589_nm_per_μm": 2.7, "efficiency_of_an_ideal_solar_cell_0.5_μm_thick_by_direct_absorption_percent": 21.8}, "ground_state": {"method": "r²SCAN", "program": "dft", "energy_above_hull_meV_per_atom": 39, "magnetic_order": "none"}, "notes_on_the_results": {"notes": ["Every transition is moved up by 0.41 eV, which makes the least direct gap 1.79 eV, as in HSE06. The band gap in HSE06 is 1.60 eV, and without phonons nothing is absorbed between the two.", "The transition across r²SCAN's least direct gap, at a point near k = (0.78, 0, −0.13), is weak: its Kane energy 2|p|²/m is 0.42 eV, as a mean over polarisations. The first transition at that point whose mean Kane energy is 1 eV or more lies 2.05 eV higher.", "Some polarisation reaches 1 per μm at 1.79 eV, and at 2.23 eV all of them do, a spread of 0.43 eV. The first polarisation lies along b and the last nearly perpendicular to the ab plane, 90° apart.", "Up to 9 eV, the mean ε₂, smoothed by 0.1 eV, has a peak of 17 at 4.3 eV.", "Light of 589 nm lies above the direct gap, so the index there is the real part of a complex one, which we haven't tested and which can change fast with the wavelength. The mean index rises by 0.2096 from 656 to 486 nm, for an Abbe number of 10.7, which doesn't count, since the crystal absorbs at or near those wavelengths.", "Sunlight (AM1.5G) offers 25.3 mA/cm² above the band gap of 1.60 eV, of which a film 500 nm thick on a mirror, with no reflection at its front, absorbs 18.2 by direct transitions. With only the radiative loss of a perfect absorber with that gap, a film's efficiency would be 21.8%."]}, "run_times": {"this_property": ["HSE06 single point with band energies (10 atoms, 81 k-points, bands at 7 k-points): 25 s on 16 vCPUs (Intel Xeon).", "r²SCAN single point with independent-particle optics (10 atoms, 108 k-points, 86 bands, k·p interpolation between the k-points): 74 s on 4 vCPUs (Intel Xeon).", "r²SCAN single point with independent-particle optics (10 atoms, 108 k-points, 1 k-point for the optics, 25 empty bands): 27 s on 4 vCPUs (Intel Xeon).", "Together these used 13 vCPU-minutes."]}}